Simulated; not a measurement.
{"formula": "ScInSn", "space_group": "Cmcm", "property": "plasma frequency and Fermi velocity", "method": {"name": "r²SCAN", "program": "The DFT code and BoltzTraP2 26.3.1", "known_error": "In our tests on 28 metals, its plasma frequencies missed the measured ones by 13% in the median and were mostly too high, most of all in the magnets Fe and FeSn, at 1.7 and 2.6 times the measured."}, "notes": ["BoltzTraP2 interpolated the bands from 654 irreducible k-points. The sums over the Fermi surface are at 300 K, without spin–orbit coupling. The plasma frequency is Drude's, unscreened. All electrons are taken to have one mean free path λ, which isn't calculated. Correlations that make electrons heavier are left out."], "values": {"plasma_frequency_eV": 4.72, "rms_fermi_velocity_1e5_m_per_s": 5.96, "resistivity_times_mean_free_path_1e-16_ohm_m2": 15.2, "lowest_plasma_frequency_eV": 3.97, "highest_plasma_frequency_eV": 5.95, "resistivity_times_mean_free_path_along_best_axis_1e-16_ohm_m2": 10.5, "resistivity_times_mean_free_path_along_worst_axis_1e-16_ohm_m2": 19.6}, "structure": {"cell": {"a": 4.268, "b": 15.475, "c": 4.214}, "sites": [["Sc", "4c", 0, 0.089, 0.25], ["In", "4c", 0, 0.7449, 0.25], ["Sn", "4c", 0, 0.4284, 0.25]], "relaxed_in": "r²SCAN", "starting_structure": "a calculated one from the Alexandria database"}, "ground_state": {"method": "r²SCAN", "program": "dft", "energy_above_hull_meV_per_atom": 11, "magnetic_order": "none"}, "notes_on_the_results": {"notes": ["The plasma frequency is 5.95 eV along c, 3.98 along a and 3.97 along b, with a root mean square of 4.72. On their own k-mesh, these sums have 0.56 states per eV and atom at the Fermi level.", "The resistivity times λ is 10.5 × 10⁻¹⁶ Ω m² along c, 19.4 along b and 19.6 along a, with a harmonic mean of 15.2."]}, "run_times": {"this_property": ["r²SCAN single point with band energies (6 atoms, 336 k-points, bands at 102 k-points): 15 s on 4 vCPUs (AMD EPYC).", "r²SCAN single point with band energies, 4 runs (6 atoms, 336 k-points): from 8 s (bands at 264 k-points) to 15 s (bands at 654 k-points) on 16 vCPUs (AMD EPYC), summing to 49 s.", "BoltzTraP2, band interpolation and Boltzmann transport, 3 runs (6 atoms, 5 bands): from 9 s (102 irreducible k-points) to 10 s (264 irreducible k-points) on 4 vCPUs (Intel Xeon), summing to 28 s.", "Together these used 16 vCPU-minutes."]}}